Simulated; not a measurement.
{"formula": "KTl3Zn2F8", "space_group": "P-3m1", "property": "effective masses", "method": {"name": "r²SCAN without spin–orbit coupling or phonons, as the bare bands' conductivity masses, averaged over each edge's carriers at 300 K", "program": "The DFT code and BoltzTraP2 26.3.1"}, "notes": ["A carrier's mass is the harmonic mean over directions.", "The distance to the next band is the least at one k-point, among the states within 0.1 eV of the edge.", "Spin–orbit coupling on its heavy atoms can change the masses markedly.", "The remaining notes are on the crystal's structure and ground state.", "Without spin–orbit coupling, the gap in r²SCAN of a halide of Tl or Pb is typically about 10% too narrow.", "With spin–orbit coupling a gap in r²SCAN is usually too narrow, so it needn't be nearer the real one than the gap without."], "caution": "Some of these results are doubtful; see the notes after them.", "values": {"electron_mass_mₑ": 0.62, "electron_masses_by_direction_mₑ": {"in the ab plane": 0.69, "along c": 0.52}, "electron_density_of_states_mass_mₑ": 1.4, "effective_density_of_conduction_states_at_300_K_per_cm3": 4e+19, "conduction_bottom_at": "L", "distance_to_the_next_conduction_band_eV": 0.85, "hole_mass_mₑ": 17, "hole_masses_by_direction_mₑ": {"in the ab plane": 14, "along c": 33}, "hole_density_of_states_mass_mₑ": 18, "effective_density_of_valence_states_at_300_K_per_cm3": 1.9e+21, "valence_top_at": "H", "distance_to_the_next_valence_band_eV": 0.16}, "structure": {"cell": {"a": 6.085, "c": 8.2}, "sites": [["K", "1a", 0, 0, 0], ["Tl", "1b", 0, 0, 0.5], ["Tl", "2d", "1/3", "2/3", 0.1672], ["Zn", "2d", "1/3", "2/3", 0.686], ["F", "2d", "1/3", "2/3", 0.4559], ["F", "6i", 0.1679, 0.8321, 0.7757]], "relaxed_in": "r²SCAN", "starting_structure": "a calculated one from the Alexandria database"}, "ground_state": {"method": "r²SCAN", "program": "dft", "energy_above_hull_meV_per_atom": 94, "magnetic_order": "none"}, "notes_on_the_results": {"notes": ["HSE06 puts the valence top at M, so the holes' masses may differ from these."], "on_the_method": {"known_error": "We have no test on bands as narrow as its holes', whose masses depend strongly on the functional, and whose real carriers often hop as small polarons."}}, "run_times": {"this_property": ["r²SCAN single point with band energies (14 atoms, 36 k-points, bands at 31 k-points): 13 s on 4 vCPUs (Intel Xeon).", "r²SCAN single point with band energies, 4 runs (14 atoms, 36 k-points): from 11 s (bands at 173 k-points) to 23 s (bands at 320 k-points) on 16 vCPUs (Intel Xeon), summing to 65 s.", "BoltzTraP2, band interpolation and Boltzmann transport (14 atoms, 5 bands, 324 irreducible k-points): 6 s on 4 vCPUs (AMD EPYC).", "Together these used 19 vCPU-minutes."]}}